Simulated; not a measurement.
{"formula": "CsSnSe3", "space_group": "P-1", "property": "relaxed structure and formation energy", "method": {"name": "r²SCAN+rVV10", "program": "dft", "known_error": "On compounds with a large volume per atom in our tests, it missed measured formation enthalpies by 0.06 eV per atom and volumes by 1.7% on average. Its competing phases and elements may have used any of our builds. Put on one zero, their energies agreed within 0.13 meV per atom in nine of ten, but about one magnetic run in fifty ended in another state."}, "notes": ["A learned potential took the relaxation's first steps, and DFT finished it. No distortion of lower symmetry was looked for, except any that an order of spins or orbitals brings, so the crystal may be unstable against one.", "The values with spin–orbit coupling rest on a further run, with no atom moved. All the others leave it out.", "The hull is built from a list of measured and predicted phases of these elements, in the same method. Most of those were relaxed by a learned potential and then loosely by DFT, which in a few left the potential's cell as it was.", "A label such as Se1 counts that element's sites, in the structure's order.", "The formation energy is relative to bcc Cs, grey Sn and trigonal Se.", "Our list of phases has no other structure of this formula, so none was compared.", "The gap in r²SCAN+rVV10 is typically 20 to 30% too narrow, by our tests."], "structure": {"cell": {"a": 7.13, "b": 7.112, "c": 8.08, "alpha": 93.55, "beta": 115.83, "gamma": 109.27}, "sites": [["Cs", "2i", 0.231, 0.1892, 0.3693], ["Sn", "2i", 0.2236, 0.5143, 0.9271], ["Se", "2i", 0.1851, 0.6228, 0.6148], ["Se", "2i", 0.228, 0.6986, 0.2115], ["Se", "2i", 0.3358, 0.2091, 0.9476]], "relaxed_in": "r²SCAN+rVV10", "before_relaxation": {"source": "a calculated one from the Materials Project", "space_group": "P-1", "cell": {"a": 7.161, "b": 7.595, "c": 8.107, "alpha": 97.89, "beta": 115.08, "gamma": 107.57}, "sites": [["Cs", "2i", 0.2278, 0.1913, 0.3556], ["Sn", "2i", 0.2207, 0.51, 0.9266], ["Se", "2i", 0.1854, 0.6115, 0.6233], ["Se", "2i", 0.2245, 0.698, 0.2165], ["Se", "2i", 0.3393, 0.2264, 0.9384]]}}, "values": {"formation_energy_eV_per_atom": -0.82, "energy_above_hull_meV_per_atom": 0, "cohesive_energy_eV_per_atom": 3.29, "band_gap_eV": 1.33, "gap_is_direct": false, "least_direct_gap_eV": 1.58, "density_g_per_cm3": 4.8, "volume_Å3_per_atom": 33.78, "magnetic_order": "none", "formation_energy_with_spin_orbit_eV_per_atom": -0.818, "band_gap_with_spin_orbit_eV": 1.33, "least_direct_gap_with_spin_orbit_eV": 1.56, "dimensions_of_bonding": 3, "is_polar": false, "nearest_neighbours_Å": {"Se–Se": 2.4, "Sn–Se": 2.54, "Cs–Se": 3.63}, "neighbours": {"Cs": "9 Se at 3.63 to 4.38 Å, 2 Sn at 4.37 Å and 1 Cs at 4.39 Å [2 more Se at 4.58 to 4.71 Å]", "Sn": "5 Se at 2.54 to 2.77 Å [distorted SnSe₅ trigonal bipyramid]", "Se1": "1 Se at 2.40 Å, 1 Sn at 2.61 Å (Se–Se–Sn 102°) and 3 Cs (1 at 3.68, 1 at 3.74 and 1 at 3.87 Å)", "Se2": "2 Sn at 2.56 and 2.71 Å (92° apart) and 3 Cs (1 at 3.63, 1 at 3.64 and 1 at 3.92 Å)", "Se3": "2 Sn at 2.54 and 2.77 Å (87° apart) and 3 Cs (1 at 3.67, 1 at 3.79 and 1 at 4.38 Å)"}, "shortest_distances_of_other_pairs_Å": {"Sn–Sn": 3.67}, "lowest_mixture_of_other_formulas": [{"formula": "Cs2Sn2Se5", "space_group": "C2/c", "share_of_atoms": 0.9, "formation_energy_eV_per_atom": -0.895, "structure_is_by_analogy": true}, {"formula": "Se", "share_of_atoms": 0.1}], "energy_above_that_mixture_meV_per_atom": -15}, "measured": ["Measured: density 4.762 g/cm³ (triclinic, single crystal, X-ray density)."], "notes_on_the_results": {"notes": ["Through its 5 Se, Sn shares edges with 2 Sn. That count leaves out Cs.", "No moments survive from a start with parallel spins.", "The band gap is indirect, from the zone-boundary point k = (0.5, −0.5, 0) to the zone-boundary point k = (0, 0.5, 0). The least direct gap lies at the zone-boundary point k = (0, 0.5, 0). Here k is in the reciprocal axes of the conventional cell."]}, "run_times": {"relaxation_and_ground_state": ["r²SCAN+rVV10 single point, 2 runs (10 atoms): 11 s (36 k-points, spin-polarised) and 11 s (144 k-points) on 16 vCPUs (AMD EPYC).", "r²SCAN+rVV10 single point (10 atoms, 3×3×3 k-mesh): 11 s on 4 vCPUs (AMD EPYC).", "r²SCAN+rVV10 relaxation, 2 runs (10 atoms, 36 k-points): 8 s (2 steps) and 18 s (11 steps) on 16 vCPUs (AMD EPYC).", "r²SCAN+rVV10 single point with band energies, 2 runs (10 atoms, 36 k-points): 10 s (bands at 45 k-points) and 15 s (bands at 146 k-points) on 16 vCPUs.", "r²SCAN+rVV10 single point with band energies (10 atoms, 36 k-points, bands at 15 k-points): 16 s on 4 vCPUs (AMD EPYC).", "r²SCAN+rVV10+SOC single point with band energies (10 atoms, 3×3×3 k-mesh, bands at 13 k-points): 13 s on 16 vCPUs (AMD EPYC).", "Together these used 25 vCPU-minutes."]}}